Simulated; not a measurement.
{"formula": "Ga8BiAs7", "space_group": "F-43m", "property": "surface energy and band edges", "of": {"face": "(1 0 0)", "terminations": ["half a plane of Ga, with 4 As at 1.37 Å, 4 Ga at 2.77 Å and BiAs3 at 4.24 Å beneath it as cut", "half a plane of Ga, with BiAs3 at 1.43 Å, 4 Ga at 2.91 Å and 4 As at 4.31 Å beneath it as cut"]}, "method": {"name": "r²SCAN on a slab, with HSE06 for the band edges that are marked so", "program": "dft", "known_error": "In our tests on ten faces, ionisation energies were on average 0.4 eV off in HSE06 and 0.8 in r²SCAN, and up to 1.1 and 1.7 too low (MgO), and seven faces' affinities 0.3 and 0.4 eV off on average, and up to 0.9 and 1.2; the surface energy is untested."}, "notes": ["The cut leaves half of one plane on each side, and a face that ends in a whole plane can have very different values.", "The cut breaks 9.1 Ga–As (2.45 to 2.49 Å) and 3.0 Ga–Bi (2.61 Å) bonds per nm², for the two new faces together.", "The slab's two sides differ, so its energy and stress are their means, and any pair of numbers is in the order of the terminations.", "The slab is bare and stoichiometric. A learned potential (PET-OMat) chose its cut and starting positions, from which r²SCAN relaxed it, with its middle held. A reconstruction may have been missed.", "The remaining notes are on the crystal's structure and ground state.", "Without spin–orbit coupling, the gap in r²SCAN of a compound of Pb, Bi or Po can be far wider than the real one, as it is in PbTe and Bi₂Te₃.", "With spin–orbit coupling a gap in r²SCAN is usually too narrow, so it needn't be nearer the real one than the gap without."], "caution": "Some of these results are doubtful; see the notes after them.", "structure": {"cell": {"a": 11.507}, "sites": [["Ga", "16e", 0.1312, 0.1312, 0.1312], ["Ga", "16e", 0.6246, 0.6246, 0.6246], ["Bi", "4a", 0, 0, 0], ["As", "4b", 0.5, 0.5, 0.5], ["As", "24g", 0.0001, 0.25, 0.25]], "relaxed_in": "r²SCAN", "starting_structure": "an ordered model of a disordered alloy, made by putting other elements into a structure from the Materials Project or the Crystallography Open Database and relaxing it with the learned potential PET-OMat", "slab": {"atoms": 96, "thickness_A": 17.3, "surface_cell": {"a": 8.14, "b": 16.27, "gamma": 90.0}}}, "values": {"mean_surface_energy_J_per_m2": 0.88, "ionisation_energy_eV": [4.58, 4.17], "electron_affinity_eV": [4.36, 3.95], "ionisation_energy_hse06_eV": [4.71, 4.28], "electron_affinity_hse06_eV": [4.14, 3.71], "mean_tensile_surface_stress_averaged_over_directions_N_per_m": 0.5, "outer_atoms_move_out_from_slab_middle_A": [{"Ga": -1.07}, {"Ga": {"least": -1.19, "greatest": 0.21}}]}, "ground_state": {"method": "r²SCAN", "program": "dft", "energy_above_hull_meV_per_atom": 37, "magnetic_order": "none"}, "notes_on_the_results": {"notes": ["Relaxing doubles the face's cell.", "It moves Ga atoms by up to 1.2 Å, so the values are of a face that has rearranged, and may no longer end as it was cut.", "The values leave out spin–orbit coupling, which takes the crystal's gap from 0.22 to 0.00 eV, and can move both band edges. If it inverts the bands, the real face may have states that cross the gap.", "Another cut of this face, which the learned potential puts about as low or lower, wasn't calculated to the end or failed a check."]}, "run_times": {"this_property": ["The learned potential PET-OMat, first guess at the structure, which DFT may not use (16 atoms): 13 s on 4 vCPUs (AMD EPYC).", "The learned potential PET-OMat, screening and relaxations of candidate slabs, 5 runs (at most 128 atoms): from 93 s (1 face) to 4.1 min (7 faces) on 16 vCPUs (AMD EPYC), summing to 12 min.", "r²SCAN single point, 35 runs: from 17 s (48 atoms, 4 k-points, cell with vacuum) to 8.8 min (96 atoms, 28 k-points, cell with vacuum) on 16 vCPUs (AMD EPYC), summing to 95 min.", "r²SCAN single point, 4 runs: from 47 s (16 atoms, 108 k-points) to 86 s (32 atoms, 40 k-points) on 4 vCPUs (AMD EPYC), summing to 4.0 min.", "r²SCAN single point, 3 runs (160 atoms, cell with vacuum): from 13 min (16 k-points) to 21 min (20 k-points) on 32 vCPUs (Intel Xeon), summing to 47 min.", "r²SCAN relaxation in a fixed cell, 6 runs (cell with vacuum): from 51 s (48 atoms, 6 k-points, 4 steps) to 9.3 min (160 atoms, 4 k-points, 9 steps) on 16 vCPUs (AMD EPYC), summing to 23 min.", "r²SCAN relaxation in a fixed cell (160 atoms, 12 k-points, cell with vacuum, 2 steps): 8.2 min on 32 vCPUs (AMD EPYC).", "r²SCAN single point with band energies, 2 runs (cell with vacuum): 3.1 min (80 atoms, 12 k-points, bands at 14 k-points) and 6.9 min (96 atoms, 8 k-points, bands at 17 k-points) on 16 vCPUs (AMD EPYC).", "r²SCAN single point with band energies (16 atoms, 4×4×4 k-mesh, bands at 1 k-point): 13 s on 4 vCPUs (AMD EPYC).", "r²SCAN single point with band energies (160 atoms, 20 k-points, bands at 14 k-points, cell with vacuum): 26 min on 32 vCPUs (Intel Xeon).", "HSE06 single point (16 atoms, 4×4×4 k-mesh): 36 s on 16 vCPUs (AMD EPYC).", "HSE06 single point with band energies (16 atoms, 4×4×4 k-mesh, bands at 2 k-points): 73 s on 16 vCPUs (AMD EPYC).", "HSE06 single point, 2 runs (cell with vacuum): 44 min (48 atoms, 4 k-points) and 89 min (64 atoms, 2 k-points) on 16 vCPUs (AMD EPYC).", "Together these used 117 vCPU-hours.", "These runs were for 10 cuts of its faces together."]}}